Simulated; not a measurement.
{"material": "amorphous Y₀.₈Pr₀.₂O₁.₅ on Si", "family": "amorphous insulators on silicon, germanium and other cubic channels", "design": {"channel": "Si", "host": "Y", "guest": "Pr", "share": 0.2, "nitrogen": 0}, "what": "one cell of amorphous Y₀.₈Pr₀.₂O₁.₅", "formula": "Pr8Y32O60", "method": "Quenched from the melt with the learned potential PET-MAD, which also gave the vibrations, and relaxed with its cell in r²SCAN (our DFT code). The gap with vibrations is from one snapshot, so its difference from the gap at rest is noisy. A gap is at Γ. It passes over one filled level for every 20 anions, and up to as many empty ones that are spread over fewer than ten atoms. The optical permittivity is from r²SCAN in VASP.", "check_against_measurements": {"summary": "This method failed its check, against internal photoemission from one group on 12 channels and photoemission from seven groups on silicon. Between channels, a change in the insulator's conduction edge over the channel's valence edge was 0.68 eV off (root mean square), where 0.5 was allowed and predicting no change gives 0.70. A change of insulator was 0.69 eV off for electrons, against 0.64, and 0.87 for holes, against 0.92. Without silica, both were about twice as far off as predicting no change. Against internal photoemission, the conduction edges of insulators other than silica lay 0.5 eV too low on silicon, on average, and 0.5 eV too high on germanium. Barriers for holes were 0.7 eV too high on average, and Al₂O₃'s and HfO₂'s on silicon 0.9 to 2.3 eV too high. Nine of the alloy channels weren't compared, SiGe among them. The channel's gap, which the barrier for electrons subtracts, is unchecked, as are the density, the permittivity and the bonds.", "properties": {}}, "known_limit": "Where our DFT code holds a lanthanide's 4f shell in the core, it uses pslibrary's PAW files with an added f projector. That projector was set by agreement with VASP, so a repeat in VASP isn't wholly independent.", "caveats": ["The learned potential treated Pr as La. DFT has Pr with its 4f shell in the core, so the edges leave out any 4f levels.", "By our own rule, a cell is partly crystallised if its cations' strongest Bragg peak is over half a perfect crystal's. Glassy ones have 0.15 to 0.4 of it, and some lie between.", "The hybrid's gaps of these glasses can miss those of real films by about 2 eV either way. Silica's is 9.9 eV against a measured 8.9 (Afanas'ev and Stesmans, 2000)."], "quench_ps": 13.8, "partly_crystallised": false, "density_g_cm3": 5.26, "optical_permittivity_zz": 3.855, "gap_ev": {"r2scan": 3.896, "hse06": 4.881, "dielectric_dependent_pbe0": 5.698, "dielectric_dependent_pbe0_with_vibrations": 5.381}, "cations": {"Pr": {"anions_around": 6.625, "median_bond_angstrom": 2.429}, "Y": {"anions_around": 6.094, "median_bond_angstrom": 2.275}}, "largest_force_left_ev_angstrom": 0.039, "structure_from_learned_potential": {"lattice_angstrom": [[11.678, 0.0, 0.0], [0.0, 11.678, 0.0], [0.0, 0.0, 11.678]], "sites_fractional": [["O", 0.4374, 0.9104, 0.3401], ["Y", 0.5629, 0.433, 0.7049], ["O", 0.0518, 0.4618, 0.7814], ["O", 0.4873, 0.2562, 0.0703], ["Y", 0.1107, 0.3211, 0.2851], ["Y", 0.1756, 0.0733, 0.1322], ["O", 0.3989, 0.3447, 0.7586], ["Y", 0.3407, 0.3728, 0.1354], ["O", 0.1691, 0.0121, 0.343], ["O", 0.9422, 0.524, 0.0055], ["Y", 0.2519, 0.7738, 0.9857], ["O", 0.6143, 0.0181, 0.1335], ["Y", 0.5983, 0.5374, 0.4482], ["O", 0.9809, 0.735, 0.6939], ["O", 0.2153, 0.4738, 0.2412], ["Pr", 0.7673, 0.0769, 0.2734], ["Y", 0.1121, 0.7744, 0.5799], ["Y", 0.3121, 0.9571, 0.4741], ["O", 0.82, 0.6048, 0.7924], ["Y", 0.0424, 0.0772, 0.4835], ["O", 0.0495, 0.2481, 0.1207], ["O", 0.6567, 0.9738, 0.4142], ["Y", 0.8226, 0.4196, 0.8129], ["Pr", 0.4459, 0.0913, 0.231], ["O", 0.5331, 0.8426, 0.8302], ["O", 0.466, 0.5657, 0.5895], ["O", 0.7178, 0.6778, 0.4309], ["O", 0.3979, 0.1264, 0.4899], ["O", 0.0088, 0.0937, 0.8537], ["Y", 0.5254, 0.8996, 0.019], ["Y", 0.7117, 0.7585, 0.8281], ["O", 0.9757, 0.7191, 0.4533], ["Pr", 0.0821, 0.2732, 0.9131], ["O", 0.7297, 0.4439, 0.347], ["O", 0.6535, 0.7403, 0.0147], ["O", 0.7223, 0.8063, 0.6392], ["O", 0.9154, 0.9739, 0.3908], ["O", 0.0164, 0.971, 0.1273], ["O", 0.131, 0.8783, 0.8837], ["Y", 0.9552, 0.9429, 0.9552], ["Y", 0.5892, 0.1578, 0.4895], ["Y", 0.4429, 0.71, 0.7166], ["Pr", 0.6725, 0.1707, 0.9785], ["O", 0.4829, 0.4802, 0.1816], ["O", 0.1504, 0.2228, 0.7006], ["O", 0.3367, 0.9564, 0.1079], ["Y", 0.3512, 0.7736, 0.2516], ["O", 0.7833, 0.0179, 0.8989], ["Y", 0.8366, 0.6528, 0.6002], ["Y", 0.1698, 0.0346, 0.7757], ["O", 0.9323, 0.4851, 0.5098], ["O", 0.1629, 0.959, 0.5939], ["O", 0.7598, 0.2375, 0.1494], ["O", 0.5839, 0.2028, 0.3075], ["O", 0.23, 0.7715, 0.4152], ["O", 0.4251, 0.7445, 0.0821], ["O", 0.2514, 0.6644, 0.6471], ["Y", 0.7915, 0.3489, 0.5093], ["Pr", 0.0431, 0.8434, 0.2919], ["O", 0.3593, 0.6551, 0.8735], ["O", 0.9766, 0.4506, 0.2435], ["O", 0.5796, 0.6034, 0.8067], ["Pr", 0.2535, 0.5024, 0.8026], ["O", 0.8812, 0.3045, 0.6744], ["O", 0.6712, 0.0734, 0.6534], ["Y", 0.5686, 0.8147, 0.4476], ["O", 0.7801, 0.1727, 0.4489], ["Pr", 0.5223, 0.59, 0.0053], ["Y", 0.7919, 0.9583, 0.5457], ["O", 0.0529, 0.2582, 0.4499], ["Y", 0.9981, 0.6462, 0.8528], ["O", 0.1831, 0.742, 0.164], ["O", 0.4518, 0.8669, 0.5921], ["O", 0.5808, 0.3369, 0.5362], ["Y", 0.3852, 0.2097, 0.9025], ["O", 0.9353, 0.685, 0.2035], ["O", 0.3536, 0.0968, 0.7383], ["Y", 0.8854, 0.364, 0.0998], ["O", 0.8822, 0.7701, 0.9422], ["Y", 0.319, 0.248, 0.6183], ["O", 0.9322, 0.0382, 0.6303], ["O", 0.7183, 0.4828, 0.0827], ["O", 0.2719, 0.3737, 0.9622], ["O", 0.4645, 0.6669, 0.3729], ["O", 0.5148, 0.0667, 0.9093], ["Y", 0.0543, 0.3707, 0.6083], ["Y", 0.6242, 0.3622, 0.2066], ["Y", 0.09, 0.5783, 0.1346], ["Y", 0.8824, 0.577, 0.3529], ["O", 0.1527, 0.618, 0.96], ["Pr", 0.3016, 0.5779, 0.4727], ["O", 0.8765, 0.2817, 0.9272], ["O", 0.2223, 0.1301, 0.951], ["O", 0.7151, 0.5008, 0.6048], ["O", 0.2723, 0.2189, 0.2201], ["Y", 0.8476, 0.1346, 0.759], ["Y", 0.5166, 0.9979, 0.7315], ["O", 0.662, 0.3253, 0.8251], ["Y", 0.8119, 0.6487, 0.069], ["O", 0.2357, 0.4164, 0.5706]]}, "structure_after_r2scan": {"lattice_angstrom": [[11.672, 0.457, -0.359], [0.457, 11.41, 0.292], [-0.359, 0.292, 11.73]], "sites_fractional": [["O", 0.4402, 0.9316, 0.3459], ["Y", 0.5397, 0.397, 0.6877], ["O", 0.0608, 0.4842, 0.7749], ["O", 0.4829, 0.2413, 0.0566], ["Y", 0.1361, 0.3108, 0.297], ["Y", 0.1702, 0.0824, 0.1356], ["O", 0.3869, 0.3202, 0.7491], ["Y", 0.3418, 0.3716, 0.1204], ["O", 0.1488, 0.0456, 0.3367], ["O", 0.9576, 0.5231, 0.0148], ["Y", 0.2536, 0.7628, 0.9782], ["O", 0.6311, 0.0046, 0.1277], ["Y", 0.5918, 0.5412, 0.4469], ["O", 0.9463, 0.7596, 0.6704], ["O", 0.2274, 0.4636, 0.2451], ["Pr", 0.7766, 0.0624, 0.277], ["Y", 0.0939, 0.7903, 0.5747], ["Y", 0.3023, 0.9676, 0.4679], ["O", 0.8098, 0.6209, 0.8074], ["Y", 0.022, 0.0908, 0.4805], ["O", 0.0639, 0.2567, 0.1254], ["O", 0.6763, 0.9743, 0.4234], ["Y", 0.7683, 0.4342, 0.8161], ["Pr", 0.4633, 0.0904, 0.2125], ["O", 0.5314, 0.8366, 0.8219], ["O", 0.4565, 0.5603, 0.5852], ["O", 0.7198, 0.6791, 0.44], ["O", 0.4148, 0.1206, 0.5302], ["O", 0.9876, 0.1063, 0.8652], ["Y", 0.5268, 0.8965, 0.0104], ["Y", 0.7279, 0.81, 0.8332], ["O", 0.0546, 0.6693, 0.4354], ["Pr", 0.0649, 0.2903, 0.9063], ["O", 0.7303, 0.4523, 0.3478], ["O", 0.662, 0.7473, 0.0034], ["O", 0.6953, 0.8066, 0.6379], ["O", 0.9359, 0.9292, 0.424], ["O", 0.0073, 0.983, 0.135], ["O", 0.1155, 0.871, 0.8762], ["Y", 0.9577, 0.9476, 0.9628], ["Y", 0.5878, 0.1496, 0.485], ["Y", 0.444, 0.7031, 0.7114], ["Pr", 0.664, 0.1639, 0.979], ["O", 0.4864, 0.4721, 0.1578], ["O", 0.1388, 0.2387, 0.7267], ["O", 0.3449, 0.9636, 0.1147], ["Y", 0.3616, 0.7943, 0.2426], ["O", 0.7741, 0.9987, 0.8864], ["Y", 0.8085, 0.6408, 0.6149], ["Y", 0.1366, 0.0392, 0.7702], ["O", 0.9078, 0.4926, 0.522], ["O", 0.1586, 0.9715, 0.5864], ["O", 0.7671, 0.229, 0.1494], ["O", 0.6027, 0.1953, 0.3048], ["O", 0.2381, 0.8035, 0.4021], ["O", 0.4309, 0.7482, 0.0763], ["O", 0.247, 0.6838, 0.6452], ["Y", 0.7886, 0.3464, 0.5133], ["Pr", 0.0591, 0.8427, 0.289], ["O", 0.3649, 0.6508, 0.8683], ["O", 0.9854, 0.446, 0.2591], ["O", 0.5747, 0.5252, 0.8182], ["Pr", 0.2608, 0.4985, 0.7903], ["O", 0.882, 0.3162, 0.6863], ["O", 0.6767, 0.0674, 0.6444], ["Y", 0.5738, 0.8246, 0.4598], ["O", 0.8388, 0.1763, 0.4344], ["Pr", 0.5367, 0.5896, 1.0], ["Y", 0.8121, 0.9384, 0.5679], ["O", 0.1148, 0.2569, 0.4805], ["Y", 0.9988, 0.6511, 0.8514], ["O", 0.1925, 0.7448, 0.1611], ["O", 0.4434, 0.8637, 0.5894], ["O", 0.592, 0.3358, 0.5132], ["Y", 0.3596, 0.1914, 0.8976], ["O", 0.9387, 0.6956, 0.2056], ["O", 0.3243, 0.0781, 0.7431], ["Y", 0.892, 0.3592, 0.108], ["O", 0.8932, 0.7749, 0.9478], ["Y", 0.2837, 0.2379, 0.6141], ["O", 0.9406, 0.0425, 0.646], ["O", 0.7242, 0.4868, 0.0829], ["O", 0.2616, 0.3635, 0.9505], ["O", 0.467, 0.6784, 0.3723], ["O", 0.5134, 0.0614, 0.8969], ["Y", 0.0481, 0.389, 0.6166], ["Y", 0.6397, 0.3628, 0.213], ["Y", 0.096, 0.5802, 0.1414], ["Y", 0.8963, 0.5816, 0.3575], ["O", 0.1581, 0.6135, 0.9655], ["Pr", 0.2787, 0.5964, 0.4692], ["O", 0.8605, 0.3028, 0.9353], ["O", 0.2019, 0.1221, 0.9528], ["O", 0.6998, 0.4925, 0.6219], ["O", 0.292, 0.2154, 0.2186], ["Y", 0.8274, 0.147, 0.7578], ["Y", 0.498, 0.003, 0.7149], ["O", 0.6644, 0.2756, 0.7975], ["Y", 0.8215, 0.6503, 0.0661], ["O", 0.2272, 0.4363, 0.5858]]}, "run_times": ["r²SCAN and HSE06 on the channel's crystal in our DFT code (8 atoms): 26 s on 16 vCPUs (Intel Xeon).", "melt, quench and vibrations of the glass with PET-MAD, 6 runs (100 atoms): 2,038 to 2,684 s each on 4 vCPUs (AMD EPYC).", "r²SCAN relaxation of the glass in our DFT code, 6 runs (100 atoms): 202 to 702 s each on 16 vCPUs (AMD EPYC).", "levels of the glass in our DFT code, once with HSE06 and twice with dielectric-dependent PBE0, 6 runs (100 atoms): 234 to 413 s each on 16 vCPUs (AMD EPYC, Intel Xeon).", "melt and quench of the insulator on the channel with PET-MAD, 10 runs (214 atoms): 540 to 1,103 s each on 16 vCPUs (AMD EPYC, Intel Xeon).", "r²SCAN relaxation of the stack in our DFT code, 10 runs (214 atoms): 130 to 436 s each on 16 vCPUs (AMD EPYC, Intel Xeon)."]}